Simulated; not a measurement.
{"formula": "Sr2DyNbO6", "space_group": "P2_1/c", "property": "lattice thermal conductivity", "of": {"temperature_K": 300}, "method": {"name": "the phonons' Boltzmann equation with three-phonon, four-phonon and isotope scattering, and wave-like tunnelling between branches, on forces from r²SCAN", "program": "Our DFT code, phono3py 4.13 and FourPhonon 1.3, with our own scripts for the force constants", "known_error": "In our test of r²SCAN near 300 K on 44 crystals that are bonded in three dimensions, it lay typically 13% above single crystals' measured values and 50% above polycrystals', and one in ten was off by a factor of 2."}, "notes": ["The crystal is taken as perfectly ordered, and any mixing of its elements on one kind of site, as in a solid solution, would usually lower the conductivity, and greatly if their masses differ widely.", "The conductivity is a mean over directions, for the perfect lattice as it is at 0 K, whether or not that survives to this temperature.", "The force constants were fitted to the forces in 70 randomly displaced supercells, with Born charges found by perturbation theory in our DFT code with r²SCAN.", "The strongest bonds set the cubic forces' share, which says little of a loosely held atom.", "The carriers' medians are weighted by the heat that each mode carries, and that of the free path needn't be the product of the other two. These medians follow whichever modes still carry the heat, so more scattering can raise them.", "Branches are counted from the lowest at each wavevector.", "The phonons' mesh has 315 wavevectors, and a listed mode's share of the heat is that of all its equivalent wavevectors together. The modes nearest Γ also stand for the longer waves that the mesh misses, so their shares, and those of the lowest frequencies, depend on the mesh.", "Tunnelling between branches is in the conductivity, and is left out of the shares of the heat and of the medians.", "The 4f levels of Dy, which scatter phonons and hold heat in a real crystal, are left out.", "Wavevectors q are in the reciprocal axes of the conventional cell.", "Our tests of these vibrations against measurement had no crystal with a partly filled 4f shell in the core.", "The remaining notes are on the crystal's structure and ground state.", "Dy is calculated as trivalent, with its 4f electrons held in the core, so their moment and levels are left out. Its PAW file is pslibrary's, regenerated with an added f projector that was set by agreement with VASP.", "The gap in r²SCAN is usually too narrow, but the 4f levels that are left out, above all Pr's and Tb's, can really lie inside a wide gap, and make the real one narrower still."], "structure": {"cell": {"a": 5.806, "b": 5.887, "c": 10.067, "beta": 125.01}, "sites": [["Sr", "4e", 0.2583, 0.0375, 0.7496], ["Dy", "2a", 0, 0, 0], ["Nb", "2d", 0.5, 0, 0.5], ["O", "4e", 0.1837, 0.0243, 0.2654], ["O", "4e", 0.2676, 0.6968, 0.0416], ["O", "4e", 0.351, 0.2253, 0.0453]], "relaxed_in": "r²SCAN", "starting_structure": "a calculated one from the Open Quantum Materials Database"}, "values": {"conductivity_W_per_m_K": 2.8, "conductivity_by_axis_W_per_m_K": {"a": 2.7, "b": 2.7, "c": 2.7}, "principal_conductivities_W_per_m_K": [2.6, 2.7, 2.9], "isotopically_pure_conductivity_W_per_m_K": 2.8, "conductivity_in_100_nm_grains_W_per_m_K": 2.2, "conductivity_by_axis_within_one_100_nm_grain_W_per_m_K": {"a": 2.2, "b": 2.2, "c": 2.1}, "frequency_below_which_heat_is_carried_in_100_nm_grains_cm-1": {"50%": 71, "90%": 218}, "percent_of_heat_by_the_lowest_three_branches_in_100_nm_grains": 54, "lattice_thermal_diffusivity_mm2_per_s": 1.1, "isochoric_heat_capacity_MJ_per_m3_K": 2.42, "heat_carriers": {"median_free_path_nm": 20, "median_speed_km_per_s": 2.7, "median_lifetime_ps": 6.2, "percent_of_heat_capacity_that_carries_half_the_heat": 0.55}, "frequency_below_which_heat_is_carried_cm-1": {"50%": 61, "90%": 177}, "percent_of_heat_by_frequency_cm-1": {"0 to 50": 40, "50 to 100": 30, "100 to 150": 17, "150 to 200": 5, "200 to 250": 2, "250 to 300": 1, "300 to 350": 2, "over 350": 4}, "percent_of_heat_by_branch": {"1": 21, "2": 19, "3": 24, "4": 1, "5": 2, "6": 1, "7 to 60": 32}, "modes_that_carry_the_most_heat": [{"branch": 3, "at": "q = (1/9, 0, 0)", "equivalent_wavevectors": 2, "frequency_cm-1": 48, "speed_km_per_s": 5.8, "lifetime_ps": 17, "percent_of_heat": 4.1}, {"branch": 3, "at": "q = (1/9, 0, −1/5)", "equivalent_wavevectors": 2, "frequency_cm-1": 45, "speed_km_per_s": 6.0, "lifetime_ps": 15, "percent_of_heat": 3.7}, {"branch": 3, "at": "q = (0, 0, 1/5)", "equivalent_wavevectors": 2, "frequency_cm-1": 52, "speed_km_per_s": 6.2, "lifetime_ps": 13, "percent_of_heat": 3.5}, {"branch": 3, "at": "q = (0, 1/7, 1/5)", "equivalent_wavevectors": 4, "frequency_cm-1": 71, "speed_km_per_s": 5.7, "lifetime_ps": 7.8, "percent_of_heat": 3.3}, {"branch": 3, "at": "q = (0, 1/7, 0)", "equivalent_wavevectors": 2, "frequency_cm-1": 49, "speed_km_per_s": 5.7, "lifetime_ps": 11, "percent_of_heat": 3.0}, {"branch": 3, "at": "q = (1/9, 1/7, −1/5)", "equivalent_wavevectors": 4, "frequency_cm-1": 67, "speed_km_per_s": 5.6, "lifetime_ps": 6.7, "percent_of_heat": 2.7}, {"branch": 1, "at": "q = (0, 1/7, 0)", "equivalent_wavevectors": 2, "frequency_cm-1": 28, "speed_km_per_s": 3.3, "lifetime_ps": 28, "percent_of_heat": 2.6}, {"branch": 1, "at": "q = (0, 0, 1/5)", "equivalent_wavevectors": 2, "frequency_cm-1": 27, "speed_km_per_s": 3.3, "lifetime_ps": 28, "percent_of_heat": 2.1}], "heat_capacity_weighted_anharmonic_linewidth_percent_of_frequency": 3.5, "cubic_forces_at_classical_thermal_displacements_percent_of_harmonic": 15, "four_phonon_percent_of_heat_carrying_phonons_scattering": 12, "tunnelling_percent_of_conductivity": 17}, "ground_state": {"method": "r²SCAN", "program": "our DFT code", "energy_above_hull_meV_per_atom": 0, "magnetic_order_without_4f_moments": "none"}, "notes_on_the_results": {"notes": ["The direction of the lowest principal value lies 25° from c.", "The conductivity would be 12% higher without four-phonon scattering, and unchanged in the relaxation-time approximation.", "Our own correction for the longest sound waves, which phono3py's mesh samples poorly, gives 15% of the conductivity.", "The grains' walls are taken to scatter every phonon. The conductivity in grains includes 0.47 W/(m K) of tunnelling, which was calculated again with the walls' scattering added to the modes' widths. The values by axis within one grain include tunnelling.", "Tunnelling isn't calculated again for the mean values without four-phonon scattering and with one isotope of each element, but is held at 0.47 W/(m K).", "By the fitted force constants, the lowest optical mode at Γ is 85 cm⁻¹, with 41% of its kinetic energy on Dy, 37% on Sr and 14% on O; and the lowest mode of the waves that double the cell, at q = (0, 0, 1/2), is 61 cm⁻¹, moving the atoms mostly along a, with 37% of its kinetic energy on Dy, 34% on Sr, 16% on O and 13% on Nb. A mode can be low because its atoms are heavy, so these shares needn't show which atom is held most loosely.", "A separate calculation of its harmonic spectrum, by frozen waves, found no imaginary mode at its own wavevectors."]}, "run_times": {"this_property": ["Drawing of randomly displaced supercells: 2 s on 4 vCPUs (AMD EPYC).", "Our DFT code, r²SCAN single point, 66 runs: from 8 s (60 atoms, 6 k-points) to 37 s (100 atoms, 9 k-points) on 16 vCPUs (AMD EPYC), summing to 16 min.", "Our DFT code, r²SCAN single point, 8 runs: from 19 s to 22 s (both of those: 60 atoms, 4 k-points) on 4 vCPUs (AMD EPYC), summing to 2.8 min.", "Our DFT code, r²SCAN DFPT permittivity and Born charges with their ground state (20 atoms, 36 k-points, 144-point k-mesh for the field's response in a reduced basis): 2.3 min on 16 vCPUs (AMD EPYC).", "phono3py and FourPhonon, phonon Boltzmann transport with three-phonon scattering and randomly sampled four-phonon processes, after a fit of force constants to given forces (20 atoms, 315 three-phonon q-points): 6.2 min on 16 vCPUs (AMD EPYC).", "Together these used 6.7 vCPU-hours."]}}